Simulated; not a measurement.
{"formula": "LiGaUBr6", "space_group": "P-31c", "property": "orbital make-up of the electronic states", "method": {"name": "r²SCAN+U (U = 1 eV on uranium), with Löwdin's projections of the states", "program": "dft", "known_error": "We haven't tested it with a U on an f shell, and without a U another choice of orbitals often changes a share by 10 to 60% of itself, and typically moves a centre by 0.1 eV, or by 0.3 for an early metal's d and 0.7 for a metal's p."}, "notes": ["The DFT code projects the states on free atoms' orbitals, made orthogonal by Löwdin's method, and our own script averages over energy, so counts and shares are approximate.", "A shell's centre is the mean energy of the middle 80% of its filled states, over all its element's atoms, and its marks are the means around their 10% and 90% points. Its count includes its share of the bonds, so a formally empty shell has one too.", "Energies are from the valence-band top, and states are counted down to −12 eV, or −17 for Ga 4s, Ga 4p, U 6d and Br 4p. A shell may have gaps between its marks, so its centre is a mean and needn't be a level. Weight in a distant band can pull a mark far out, and the centre too.", "The U lowers the filled states of the shell that it acts on and raises the empty ones, so these figures depend on its size.", "In reality the 5f states of U are much changed by spin–orbit coupling and by correlation, which are left out, so their figures are only a rough guide.", "The shares of the highest filled and the lowest empty state are means over any states that are degenerate with them. Those within 0.3 eV can differ, since a flatter band nearby can outweigh that state.", "The rest of the states lies in shells that aren't named, such as most elements' outer s, or in no orbital, as between the atoms. Most metals' empty p shells aren't projected on, so their neighbours' counts and shares take in part of that weight.", "The d shell of U is wide enough to take in part of the neighbours' states, so its weight in the filled states can be too high.", "These states are calculated without spin–orbit coupling, which would split Br 4p.", "The remaining notes are on the crystal's structure and ground state.", "The ground state's moments on uranium are the spins alone, without the orbital moments that spin–orbit coupling brings. The real moments on uranium, and their order, may be quite different, or they may vanish.", "In our tests on UO₂, CeO₂ and CeF₃, the gap in r²SCAN+U was about 1 to 3 eV too narrow (against the measured gaps in Chen and Kaltsoyannis, J. Phys. Chem. C 126, 11426, 2022; Lukens et al., Chemical Science, 2023; and Itoh et al., Journal of Luminescence, 2009).", "r²SCAN+U can choose the wrong magnetic order, or give one to a crystal that really has none."], "caution": "The crystal's structure or ground state is in some doubt; see the notes after the results.", "structure": {"cell": {"a": 7.103, "c": 13.54}, "sites": [["Li", "2c", "1/3", "2/3", 0.25], ["Ga", "2b", 0, 0, 0], ["U", "2d", "2/3", "1/3", 0.25], ["Br", "12i", -0.0029, 0.3562, 0.6328]], "relaxed_in": "r²SCAN+U (U = 1 eV on uranium)", "starting_structure": "a calculated one from the Alexandria database"}, "values": {"filled_shells": {"Ga 4s": {"electrons_per_atom": 1.9, "centre_eV": -2.96, "lower_mark_eV": -4.7, "upper_mark_eV": -0.3}, "Ga 4p": {"electrons_per_atom": 0.8, "centre_eV": null, "lower_mark_eV": null, "upper_mark_eV": -1.7}, "U 6d": {"electrons_per_atom": 2.2, "centre_eV": null, "lower_mark_eV": null, "upper_mark_eV": -1.8}, "U 5f": {"electrons_per_atom": 2.8, "centre_eV": -1.0, "lower_mark_eV": -2.1, "upper_mark_eV": -0.3}, "Br 4p": {"electrons_per_atom": 5.3, "centre_eV": -2.15, "lower_mark_eV": -3.3, "upper_mark_eV": -1.2}}, "shares_within_0.3_eV_of_the_valence_band_top_percent": {"Br 4p": 45, "U 5f": 28, "Ga 4s": 23, "U 6d": 1, "the rest": 2}, "shares_within_0.3_eV_of_the_conduction_band_bottom_percent": {"U 5f": 93, "Br 4p": 6, "Ga 4p": 1, "the rest": 1}, "shares_of_the_highest_filled_state_percent": {"Br 4p": 58, "Ga 4s": 35, "U 5f": 5, "the rest": 2}, "shares_of_the_lowest_empty_state_percent": {"U 5f": 94, "Br 4p": 4, "Ga 4p": 1, "the rest": 1}, "other_spins_edge_below_the_valence_band_top_eV": 0.03, "other_spins_edge_above_the_conduction_band_bottom_eV": 1.09, "top_and_bottom_have_opposite_spins": true}, "ground_state": {"method": "r²SCAN+U", "program": "dft", "energy_above_hull_meV_per_atom": 99, "magnetic_order": "ferromagnetic", "kind_of_order_is_decided_in_this_method": false}, "notes_on_the_results": {"notes": ["Part of Ga 4p lies far down, among the s bands, which pull its lower mark down to −14.2 eV, and can pull its centre too, which comes out at −4.33 eV, so neither is given as a value.", "Part of U 6d lies far down, among the s bands, which pull its lower mark down to −14.4 eV, and can pull its centre too, which comes out at −4.37 eV, so neither is given as a value.", "The remaining notes are on the crystal's structure and ground state.", "The magnetic order is undecided, since the lowest states are too close to rank with confidence. The spins lie 7.1 Å or more apart and hardly couple, so they would be paramagnetic at all but the lowest temperatures.", "An order of the f orbitals strains the crystal by up to 0.5% and shifts atoms by up to 0.08 Å, which is averaged out in the structure that is given.", "The electrons with a U may settle in several states, and this is the lowest that a search found in this cell."]}, "run_times": {"this_property": ["r²SCAN+U single point with density of states (18 atoms, 48 k-points, 324-point k-mesh for the density of states, spin-polarised): 2.6 min on 16 vCPUs (Intel Xeon)."]}}